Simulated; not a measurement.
{"formula": "C10H8N2O4S", "space_group": "P-1", "property": "orbital make-up of the electronic states", "method": {"name": "r²SCAN+rVV10, with Löwdin's projections of the states", "program": "our DFT code", "known_error": "In our tests on 61 crystals, our DFT code and VASP agreed within 0.05 eV on a centre and 1 point on a share nine times in ten, but another choice of orbitals often changes a share by 10 to 60% of itself, and typically moves a centre by 0.1 eV, or by 0.3 for an early metal's d and 0.7 for a metal's p."}, "notes": ["Our DFT code projects the states on free atoms' orbitals, made orthogonal by Löwdin's method, and our own script averages over energy, so counts and shares are approximate.", "A shell's centre is the mean energy of the middle 80% of its filled states, over all its element's atoms, and its marks are the means around their 10% and 90% points. Its count includes its share of the bonds, so a formally empty shell has one too.", "Energies are from the valence-band top, and states are counted down to −12 eV. A shell may have gaps between its marks, so its centre is a mean and needn't be a level. Weight in a distant band can pull a mark far out, and the centre too.", "The shares of the highest filled and the lowest empty state are means over any states that are degenerate with them. Those within 0.3 eV can differ, since a flatter band nearby can outweigh that state.", "The rest of the states lies in shells that aren't named, such as most elements' outer s, or in no orbital, as between the atoms.", "The remaining notes are on the crystal's structure and ground state.", "In a crystal of molecules, the gap in r²SCAN+rVV10 was typically 35 to 45% narrower than by G₀W₀ in our tests."], "caution": "Some of these results are doubtful; see the notes after them.", "values": {"filled_shells": {"C 2p": {"electrons_per_atom": 2.7, "centre_eV": -4.63, "lower_mark_eV": -9.2, "upper_mark_eV": -1.1}, "H 1s": {"electrons_per_atom": 0.6, "centre_eV": -5.9, "lower_mark_eV": -10.0, "upper_mark_eV": -2.8}, "O 2p": {"electrons_per_atom": 4.9, "centre_eV": -2.99, "lower_mark_eV": -7.3, "upper_mark_eV": -0.6}, "N 2p": {"electrons_per_atom": 3.4, "centre_eV": -4.65, "lower_mark_eV": -9.7, "upper_mark_eV": -2.2}, "S 3p": {"electrons_per_atom": 1.3, "centre_eV": -6.24, "lower_mark_eV": -9.0, "upper_mark_eV": -3.5}}, "shares_within_0.3_eV_of_the_valence_band_top_percent": {"C 2p": 87, "N 2p": 7, "O 2p": 5, "the rest": 1}, "shares_within_0.3_eV_of_the_conduction_band_bottom_percent": {"C 2p": 67, "N 2p": 31, "the rest": 2}, "shares_of_the_highest_filled_state_percent": {"C 2p": 92, "N 2p": 6, "O 2p": 1, "the rest": 1}, "shares_of_the_lowest_empty_state_percent": {"C 2p": 67, "N 2p": 30, "the rest": 2}}, "structure": {"cell": {"a": 6.981, "b": 8.152, "c": 9.946, "alpha": 111.55, "beta": 89.87, "gamma": 109.46}, "sites": [["C", "2i", 0.0195, 0.2485, 0.0685], ["C", "2i", 0.0521, 0.2875, 0.8034], ["C", "2i", 0.1073, 0.8666, 0.1883], ["C", "2i", 0.1228, 0.8835, 0.0562], ["C", "2i", 0.1743, 0.4008, 0.062], ["C", "2i", 0.1949, 0.4251, 0.9284], ["C", "2i", 0.2192, 0.4531, 0.6603], ["C", "2i", 0.2279, 0.4525, 0.5171], ["C", "2i", 0.3468, 0.5792, 0.9135], ["C", "2i", 0.3599, 0.5943, 0.7797], ["H", "2i", -0.0025, 0.7711, 0.8296], ["H", "2i", 0.0294, 0.7949, 0.419], ["H", "2i", 0.2146, 0.9679, 0.2848], ["H", "2i", 0.2458, 0.9988, 0.045], ["H", "2i", 0.2805, 0.505, 0.1582], ["H", "2i", 0.4533, 0.6883, 1.0085], ["H", "2i", 0.4738, 0.7106, 0.7634], ["H", "2i", 0.4855, 0.8148, 0.4312], ["O", "2i", 0.1533, 0.9444, 0.5803], ["O", "2i", 0.3339, 0.0345, 0.8209], ["O", "2i", 0.4597, 0.8721, 0.6016], ["O", "2i", 0.4857, 0.201, 0.6711], ["N", "2i", 0.0713, 0.3083, 0.6744], ["N", "2i", 0.2374, 0.4513, 0.4009], ["S", "2i", 0.349, 0.0007, 0.6691]], "relaxed_in": "r²SCAN+rVV10", "starting_structure": "a measured one from the Crystallography Open Database"}, "ground_state": {"method": "r²SCAN+rVV10", "program": "our DFT code", "energy_above_hull_meV_per_atom": 248, "magnetic_order": "none"}, "notes_on_the_results": {"notes": ["What a shell has below the lowest energy that is counted, as in the 2s bands of N, O and F, is left out, so its count can be short. That limit may run through a band here, so the marks and centres of H 1s may depend on it."]}, "run_times": {"this_property": ["Our DFT code, r²SCAN+rVV10 single point with density of states (50 atoms, 48 k-points, 432-point k-mesh for the density of states): 1.8 min on 16 vCPUs (AMD EPYC)."]}}